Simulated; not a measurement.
{"formula": "SbAsS3", "space_group": "Pnma", "property": "vacancy", "of": {"defect": "As vacancy", "charge": 0}, "method": {"name": "r²SCAN+rVV10 supercell, relaxed in a fixed cell", "program": "dft", "known_error": "In 25 pure metals the vacancy's energy was 0.3 eV from the measured one on average and up to 1.1 eV off, and five vacancies other than O's in compounds with a gap were 0.2 to 1.1 eV too low; no alloy or metallic compound was checked, and of magnetic compounds only two oxides, whose O vacancies were 0.3 and 0.9 eV too high."}, "notes": ["Only the neutral defect was calculated, though in a crystal with a gap a charged one may cost less.", "The values leave out spin–orbit coupling.", "The remaining notes are on the crystal's structure and ground state.", "The gap in r²SCAN+rVV10 is typically 20 to 30% too narrow, by our tests."], "structure": {"cell": {"a": 11.289, "b": 3.71, "c": 11.301}, "sites": [["Sb", "4c", 0.175, 0.25, 0.025], ["As", "4c", 0.0451, 0.25, 0.6256], ["S", "4c", 0.1185, 0.25, 0.4399], ["S", "4c", 0.3207, 0.25, 0.196], ["S", "4c", 0.4353, 0.25, 0.6268]], "relaxed_in": "r²SCAN+rVV10", "starting_structure": "a calculated one from the Alexandria database"}, "values": {"formation_energy_with_its_atom_put_in_its_element_eV": null, "element_as": null, "change_of_net_moment_muB": null}, "ground_state": {"method": "r²SCAN+rVV10", "program": "dft", "energy_above_hull_meV_per_atom": 36, "magnetic_order": "none"}, "notes_on_the_results": {"notes": ["Its energy isn't settled. Of the 37 atoms over 5.0 Å away, it moves 13 by more than the 0.5 Å that is allowed. The largest such move is S's 1.92 Å, so the supercell may be too small for it, or the crystal unstable. The crystal itself has a lower form, into which the defect lets it relax. With the atom put back, the supercell of 60 atoms relaxes to 10 meV per atom under the crystal, or 0.62 eV in all. There As has moved furthest, by 1.22 Å, and to within 0.1 Å the space group is P1. In a supercell of 60 atoms that repeats every 11.1 Å, the calculation gave 1.60 eV for the vacancy, against grey As (space group R-3m). The vacancy is set against the supercell relaxed without it, which lies 0.62 eV under the undistorted crystal. The cell's net moment changed by 1.00 μB. A lone vacancy's energy in this crystal may be very different, so nothing here counts as a value. A learned potential (PET-OMat) gave DFT its first guess. Seven further starting structures for DFT had a new bond between two of the vacancy's anions, or one anion moved into the empty site. Those gave no clearly lower form."]}, "run_times": {"this_property": ["The learned potential PET-OMat, relaxations of a supercell with a vacancy (59 atoms, 1 defect position): 71 s on 16 vCPUs (AMD EPYC).", "r²SCAN+rVV10 relaxation in a fixed cell, 16 runs (4 k-points): from 35 s (59 atoms, 9 steps) to 88 s (59 atoms, spin-polarised, 9 steps) on 16 vCPUs (AMD EPYC), summing to 15 min.", "r²SCAN+rVV10 single point, 25 runs: from 21 s (59 atoms, 4 k-points, spin-polarised) to 3.1 min (59 atoms, 3×3×3 k-mesh, spin-polarised) on 16 vCPUs (AMD EPYC), summing to 18 min.", "r²SCAN+rVV10 single point (20 atoms, 81 k-points): 11 s on 4 vCPUs (AMD EPYC 9R45).", "Together these used 9.2 vCPU-hours.", "Its runs, timed or not, include those on the perfect crystal, but not any shared ones behind its element's energy."]}}